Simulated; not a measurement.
{"formula": "Ni2Pt", "space_group": "P-1", "property": "Bader charges", "method": {"name": "r²SCAN, with Bader's analysis of the density", "program": "our DFT code", "known_error": "In our tests on over 100 crystals, our DFT code's and VASP's mean charges of an element differed by 0.01 e in the median, and by about 0.3 e at most, in perchlorates, where our DFT code's match a calculation with all the electrons."}, "notes": ["Sites are numbered by element in the order of the structure's list, and are given only where an element's atoms differ by 0.05 e or more.", "A Bader charge is not an oxidation state: in a salt it's usually smaller, and in an alloy it also counts how the atoms share the space.", "Our own script averages the atoms' charges, and gives any maximum of the density on a bond between two like atoms of a non-metal or metalloid to those atoms.", "Electrons between the atoms, as in an electride, count as an atom's unless the density has a maximum there.", "The values leave out spin–orbit coupling.", "The remaining notes are on the crystal's structure and ground state.", "r²SCAN can give a metal moments that are too large, or that the real one lacks, and can choose the wrong order."], "values": {"mean_charges_e": {"Ni": 0.25, "Pt": -0.5}, "charges_of_unlike_sites_e": {"Ni1": 0.21, "Ni2": 0.3, "Ni3": 0.24, "Ni4": 0.25, "Pt1": -0.44, "Pt2": -0.56}, "mean_basin_volumes_Å3": {"Ni": 10.3, "Pt": 16.3}}, "structure": {"cell": {"a": 4.492, "b": 5.178, "c": 6.873, "alpha": 78.66, "beta": 77.57, "gamma": 73.13}, "sites": [["Ni", "2i", 0.2405, 0.0777, 0.4209], ["Ni", "2i", 0.2427, 0.9166, 0.0868], ["Ni", "2i", 0.2472, 0.5872, 0.4207], ["Ni", "2i", 0.2504, 0.7503, 0.7389], ["Pt", "2i", 0.2554, 0.404, 0.0954], ["Pt", "2i", 0.261, 0.2386, 0.7402]], "relaxed_in": "r²SCAN", "starting_structure": "a calculated one from the Alexandria database"}, "ground_state": {"method": "r²SCAN", "program": "our DFT code", "energy_above_hull_meV_per_atom": 27, "magnetic_order": "ferromagnetic"}, "notes_on_the_results": {"notes": ["The remaining notes are on the crystal's structure and ground state.", "Another structure of this formula, one from Alexandria in space group Cmcm, lies 20 meV per atom below the crystal."]}, "run_times": {"this_property": ["Our DFT code, r²SCAN single point with Bader charges (12 atoms, 660 k-points, spin-polarised): 8.3 min on 16 vCPUs (Intel Xeon)."]}}